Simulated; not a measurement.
{"formula": "La5YN4", "space_group": "C2/m", "property": "Bader charges", "method": {"name": "r²SCAN, with Bader's analysis of the density", "program": "our DFT code", "known_error": "In our tests on over 100 crystals, our DFT code's and VASP's mean charges of an element differed by 0.01 e in the median, and by about 0.3 e at most, in perchlorates, where our DFT code's match a calculation with all the electrons."}, "notes": ["Sites are numbered by element in the order of the structure's list, and are given only where an element's atoms differ by 0.05 e or more.", "A Bader charge is not an oxidation state: in a salt it's usually smaller, and in an alloy it also counts how the atoms share the space.", "Our own script averages the atoms' charges, and gives any maximum of the density on a bond between two like atoms of a non-metal or metalloid to those atoms."], "caution": "Some of these results are doubtful; see the notes after them.", "structure": {"cell": {"a": 16.111, "b": 3.639, "c": 7.586, "beta": 102.3}, "sites": [["La", "2a", 0, 0, 0], ["La", "4i", 0.338, 0, 0.6533], ["La", "4i", 0.3457, 0, 0.2001], ["Y", "2c", 0, 0, 0.5], ["N", "4i", 0.1573, 0, 0.5747], ["N", "4i", 0.5001, 0, 0.2692]], "relaxed_in": "r²SCAN", "starting_structure": "a calculated one from the Alexandria database"}, "values": {"mean_charges_e": null}, "ground_state": {"method": "r²SCAN", "program": "our DFT code", "energy_above_hull_meV_per_atom": 65, "magnetic_order": "ferromagnetic", "kind_of_order_is_decided_in_this_method": false}, "notes_on_the_results": {"notes": ["A run for this analysis departs from the ground state's: a moment differs by 0.24 μB. So one of the two isn't converged, or they are in different states. For that reason its figures, which follow, don't count as the crystal's values.", "Bader charges, in e, as each element's mean: La +1.10, Y +1.90 and N −1.85.", "Where an element's atoms differ, their charges by site are: La1 +0.54, La2 +1.30 and La3 +1.19.", "The atoms' regions have mean volumes, in Å³, of: La 27.8, Y 13.9 and N 16.1.", "The remaining notes are on the crystal's structure and ground state.", "The magnetic order is undecided, since no order with opposed spins was tried. DFT often gives a metal weak moments that the real one lacks, so this one's may not be real."]}, "run_times": {"this_property": ["Our DFT code, r²SCAN single point with Bader charges, 2 runs (10 atoms, 450 k-points, spin-polarised): 36 to 75 s each on 16 vCPUs (AMD EPYC)."]}}